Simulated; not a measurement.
{"formula": "Ba2GaSbO6", "space_group": "Fm-3m", "property": "dielectric response", "method": {"name": "r²SCAN perturbation theory, at 0 K", "program": "dft", "known_error": "In our tests against measurements, in r²SCAN, electronic permittivities of main-group and closed-shell compounds were typically 4% too high (65 crystals), and static ones under 20 were 4% off (85, mostly measured at room temperature)."}, "notes": ["In our tests on crystals that have gaps under 1.5 eV and no Pb or Bi, the electronic permittivity was up to 40% off.", "The indices and the reflectance, at normal incidence, hold well below the gap and above the vibrations, and the polarisability is by Clausius and Mossotti's relation.", "Tensors have x along a and y in the plane of a and b, and a Born tensor is that of the atom at its site's listed position, with a row for each direction of the field.", "The listed frequencies are harmonic, at Γ and transverse, with each degenerate set given once. Stability away from Γ wasn't calculated.", "The values leave out spin–orbit coupling.", "The remaining notes are on the crystal's structure and ground state.", "The gap in r²SCAN is typically 20 to 30% too narrow, by our tests."], "caution": "Some of these results are doubtful; see the notes after them.", "structure": {"cell": {"a": 8.059}, "sites": [["Ba", "8c", 0.25, 0.25, 0.25], ["Ga", "4a", 0, 0, 0], ["Sb", "4b", 0.5, 0.5, 0.5], ["O", "24e", 0.2513, 0, 0]], "relaxed_in": "r²SCAN", "starting_structure": "a calculated one from the Alexandria database"}, "values": {"static_permittivity": 18.6, "electronic_permittivity": 4.56, "ionic_permittivity": 14.0, "refractive_index": 2.13, "principal_refractive_indices": [2.134, 2.134, 2.134], "birefringence": 0.0, "reflectance_below_the_gap": 0.131, "electronic_polarisability_Å3_per_formula_unit": 16.9, "static_permittivity_tensor": [[18.6, 0, 0], [0, 18.6, 0], [0, 0, 18.6]], "electronic_permittivity_tensor": [[4.56, 0, 0], [0, 4.56, 0], [0, 0, 4.56]], "born_charges_e": [{"site": "Ba", "mean": 2.77}, {"site": "Ga", "mean": 3.99}, {"site": "Sb", "mean": 4.81}, {"site": "O", "mean": -2.39, "tensor": [[-3.4, 0, 0], [0, -1.89, 0], [0, 0, -1.89]]}], "infrared_active_frequencies_cm-1": [158, 223, 313, 568], "permittivity_that_each_adds": [1.42, 8.93, 2.64, 1.05], "other_optical_frequencies_cm-1": [135, 155, 276, 379, 392, 720], "highest_polar_longitudinal_frequency_cm-1": 671}, "ground_state": {"method": "r²SCAN", "program": "dft", "energy_above_hull_meV_per_atom": 0, "magnetic_order": "none"}, "notes_on_the_results": {"notes": ["The least direct gap is only 1.15 eV in r²SCAN, whose gaps are usually too narrow, so the electronic permittivity and the figures that grow with it may be too large. In our tests r²SCAN's ε∞ was 7% above measurement in GaAs, but 29% in Cu₂O, whose band edge has d states.", "Of the 14.0 that the ions add to the mean permittivity, 8.93 comes from the vibration at 223 cm⁻¹ (kinetic energy 61% Ga and 34% O), 2.64 from that at 313 cm⁻¹ (46% Sb and 45% O) and 1.42 from that at 158 cm⁻¹ (50% Ba, 22% Sb, 17% Ga and 10% O). The polar vibrations' mean frequency, weighted by what each adds and taken over inverse squares, is 229 cm⁻¹.", "The lowest optical vibration's kinetic energy is 100% Ba, and the highest one's 100% O.", "The structure's symmetry forbids piezoelectricity."]}, "run_times": {"this_property": ["r²SCAN DFPT Γ-point phonons, permittivity and Born charges with their ground state (10 atoms, 6×6×6 k-mesh, further k-points of its own for the field's response): 28 s on 16 vCPUs (AMD EPYC)."]}}